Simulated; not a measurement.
{"step": "CH3NCH* → CH3NC* + H*", "face": "C54-TiSi₂(131)", "about": "Part of a network of reactions for the thermal atomic layer deposition of TiSi2 on itself. The slab was cut from the crystal at rev-vdW-DF2's lattice (a = 4.805, b = 8.267, c = 8.541 Å), and is 7.5 Å thick, with its lowest 50% of atoms held and Si and Ti outermost. In rev-vdW-DF2 its surface energy is 10% above that of the lowest face that was tried, (111), at chemical potentials midway between those of the film's equilibria with its two neighbouring solids. In rev-vdW-DF2's tests of this slab with Cl, CO and an adatom, a finer k-mesh than the energies' moved an energy of adsorption by up to 0.01 eV (0.8%), a wider cell (where the site was the same) by 0.008 eV (0.5%), and more held layers by 0.01 eV (0.7%), where the percentages are of those energies' mean size. By rev-vdW-DF2's static energies this ending would take up more Si even at the film's Si-poor limit, so a lone fragment here binds to a face that would probably be partly covered. The film is taken to be this form of the crystal, though it may grow in another, or be amorphous.", "method": "Plane-wave PAW DFT in our DFT code. rev-vdW-DF2 made the structures and vibrations, from starts that learned potentials proposed, and r²SCAN+rVV10, optB88-vdW and RPBE are single points on those structures. optB88-vdW is close kin to rev-vdW-DF2, so their agreement shows little, and RPBE has no dispersion, so it binds large fragments too weakly. A star marks what is adsorbed. Each fragment is alone in its cell on a clean face, where a film that grows is crowded and rough. Energies are electronic, with no zero-point energy unless they say so. The slab is Ti24Si48, with its lowest 36 atoms held, in a cell of 1.11 nm² by 25 Å, with a dipole correction. Its k-mesh is 2×2 shifted for structures and 3×3 shifted for energies, which are extrapolated from a Gaussian smearing of 0.2 eV. Each energy had a search for lower electronic states. rev-vdW-DF2's also tested for a magnet, and the other methods have spin only where it found one. Wavenumbers are with the slab held still, so by the reduced mass the stretch of a bond to one of its atoms is too low, by up to about half where that atom is much the lighter. Reactants and products are each at their lowest found, and apart, from runs that aren't among those timed here. Atoms count as bonded within 1.22 times the sum of their covalent radii plus 0.1 Å, and hollows of different stacking aren't told apart.", "search": "The learned potential PET-MAD began 18 scans and 40 guesses with the bonds half made, and refined the lowest, which it also tried at 24 other places. Another learned potential climbed from 32 copies of the lowest tops. DFT tried 2 of the lowest paths, and a lower one may exist. Moves between sites and conformers are taken to be faster than the step. One calculator jumped between all these structures, which is the likely cause of any warning on its trajectory's energy.", "known_errors": ["Against 15 barriers of small molecules on Ru, Rh, Ir and NiAl, derived from measurements (three are those of functionals that match molecular beams, one of them RPBE), the mean absolute error was 0.41 eV (46% of the mean size) in rev-vdW-DF2, 0.50 (55%) in r²SCAN+rVV10, 0.35 (39%) in optB88-vdW and 0.16 (18%) in RPBE. On average rev-vdW-DF2 put the 7 from the gas 0.56 eV (77%) too low, the 5 splittings on the surface 0.29 eV (31%) too low and the 3 recombinations 0.28 eV (22%) too high. In rev-vdW-DF2, 29 differences between them of over 0.2 eV (0.87 on average) were 58% off, and 86% had the right sign. So rev-vdW-DF2 missed our pass mark (0.2 eV and 25%, with differences under 50% off and 85% right in sign). RPBE met it. Trends between faces are barely tested. No measured case had a halogen, a precursor or a large ligand, or was on Mo or a silicide.", "A random 162 steps were searched again on PET-MAD alone, about three times as hard and from another seed. In rev-vdW-DF2 its top was over 0.1 eV lower (about 14% of a typical barrier) in 24, and that much higher in 11. Only 10 of the lower ones were converged saddles that lead to the products, and those were at most 0.5 eV lower.", "As a test of the program alone, VASP made r²SCAN+rVV10 single points on the same structures for 1099 steps of smaller fragments without spin. Its barriers differed from our DFT code's by a mean 0.004 eV (0.6% of their mean size), and by at most 0.03."], "outcome": "The top is a saddle that was converged on DFT's forces, with a negative curvature along its mode. DFT relaxations from its two sides gave the structures before and after it. Those could stop at 0.05 eV/Å, so either may be a shelf and no true minimum.", "top_above_the_reactants_eV": {"rev-vdW-DF2": 0.75, "r²SCAN+rVV10": 0.85, "optB88-vdW": 0.8, "RPBE": 0.71, "range": "0.14 eV, 18% of their mean size (0.10 eV without RPBE)"}, "reaction_energy_eV": {"rev-vdW-DF2": 0.45, "r²SCAN+rVV10": 0.56, "optB88-vdW": 0.44, "RPBE": 0.41, "range": "0.15 eV, 32% of their mean size (0.12 eV without RPBE)", "signs": "agree"}, "rates": {"about": "By transition-state theory, at kT/h over the highest in free energy of the top and the two sides, with no tunnelling, diffusion or count of equivalent paths. Where two fragments meet, a constant is per site, and is to be multiplied by both coverages. The adsorbate's atoms vibrate harmonically on a rigid slab, with imaginary modes and those under 50 cm⁻¹ raised to that, which understates the entropy of what is loosely bound.", "°C": [200, 300, 400], "forward": {"rev-vdW-DF2_zero_point_change_to_the_top_eV": -0.18, "rev-vdW-DF2_prefactor_over_the_top_at_300_°C_per_s": "4.4e+13", "log10_rate_constant_per_s": {"rev-vdW-DF2": [7.5, 8.7, 9.5], "r²SCAN+rVV10": [6.4, 7.8, 8.7], "optB88-vdW": [7.0, 8.3, 9.2], "RPBE": [7.9, 9.0, 9.8], "range": [1.5, 1.2, 1.1], "range_without_RPBE": [1.1, 0.9, 0.8]}}, "backward": {"rev-vdW-DF2_zero_point_change_to_the_top_eV": -0.02, "rev-vdW-DF2_prefactor_over_the_top_at_300_°C_per_s": "6.5e+12", "log10_rate_constant_per_s": {"rev-vdW-DF2": [9.7, 10.3, 10.7], "r²SCAN+rVV10": [9.8, 10.4, 10.8], "optB88-vdW": [9.2, 9.9, 10.3], "RPBE": [9.8, 10.4, 10.8], "range": [0.6, 0.5, 0.5], "range_without_RPBE": [0.6, 0.5, 0.5]}}}, "in_rev-vdW-DF2": {"apart": {"CH3NCH*": "C to 1 Si and 1 Ti; N to 1 Si and 1 Ti", "CH3NC*": "C to 1 Si and 2 Ti; N to 1 Ti", "H*": "H to 2 Ti"}, "along_the_path": {"before": {"eV_against_the_top_on_the_structures_mesh": -0.63, "parting_C1–H2_Å": 1.14, "bonded": "C to 1 Si and 2 Ti; H to 1 Ti; N to 1 Ti"}, "top": {"eV_against_the_top_on_the_structures_mesh": 0.0, "parting_C1–H2_Å": 1.67, "bonded": "C to 1 Si and 2 Ti; H to 1 Ti; N to 1 Ti"}, "after": {"eV_against_the_top_on_the_structures_mesh": -0.24, "parting_C1–H2_Å": 2.46, "bonded": "C to 1 Si and 2 Ti; H to 1 Si and 1 Ti; N to 1 Ti"}}, "at_the_top": {"bonds_to_the_slab_Å": {"C1–Ti(s)": [2.0, 2.21], "C1–Si(s)": [2.03], "H2–Ti(s)": [1.79], "N3–Ti(s)": [2.0]}, "own_bonds_Å": {"C1–N3": 1.33, "N3–C4": 1.45, "C4–H5": 1.1, "C4–H6": 1.1, "C4–H7": 1.11}, "bader_charge_e": -1.42, "bader_charges_e": {"C1": -0.44, "H2": -0.19, "N3": -1.2, "C4": 0.35, "H5": 0.02, "H6": 0.02, "H7": 0.02}, "work_function_eV": {"clean": 4.38, "with_it": 4.1}, "d_band_centre_of_the_bonded_atoms_when_clean_eV": 1.09, "largest_move_of_a_slab_atom_Å": 0.21, "wavenumbers_cm-1": "938i 69 135 148 237 344 350 432 600 669 963 1064 1125 1335 1416 1426 1438 1549 2889 2960 3031", "structure_Å": "C1 0.00 0.00 1.00; H2 -0.88 -1.42 1.04; N3 -0.47 0.95 1.80; C4 0.09 1.31 3.09; H5 -0.04 0.49 3.81; H6 -0.43 2.21 3.47; H7 1.17 1.53 2.99; Ti(s) -0.10 -1.24 -0.57; Ti(s) -1.10 1.66 0.04; Si(s) 1.68 0.48 -0.03"}}, "run_times": ["a search for a fragment's poses with the learned potential PET-MAD (79 atoms): 309 s on 16 vCPUs (AMD EPYC).", "a search for a step's saddles with the learned potential PET-MAD (79 atoms): 1,012 s on 16 vCPUs (Intel Xeon).", "rev-vdW-DF2 search for a saddle and its ends in our DFT code, with the learned potential PET-MAD choosing the steps (79 atoms): 632 s on 16 vCPUs (Intel Xeon).", "rev-vdW-DF2 relaxation of a slab in our DFT code (72 atoms): 31 s on 16 vCPUs (AMD EPYC).", "rev-vdW-DF2 single point on a slab in our DFT code, with a search for lower electronic states, 3 runs (72 to 79 atoms): 14 to 344 s each on 16 vCPUs (AMD EPYC).", "r²SCAN+rVV10 single point on a slab in our DFT code, with a search for lower electronic states, 2 runs (72 to 79 atoms): 104 to 122 s each on 16 vCPUs (AMD EPYC).", "optB88-vdW single point on a slab in our DFT code, with a search for lower electronic states, 2 runs (72 to 79 atoms): 31 to 62 s each on 16 vCPUs (AMD EPYC, Intel Xeon).", "RPBE single point on a slab in our DFT code, with a search for lower electronic states, 2 runs (72 to 79 atoms): 40 to 66 s each on 16 vCPUs (Intel Xeon).", "searches for saddles and their ends with a learned potential, and not DFT (79 atoms): 17 s on one shared H100.", "rev-vdW-DF2 force constants of an adsorbate by finite differences in our DFT code, 2 runs (79 atoms): 301 to 481 s each on 16 vCPUs (AMD EPYC, Intel Xeon)."]}